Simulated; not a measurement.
{"formula": "Ca3IrIn", "space_group": "Fmmm", "property": "orbital make-up of the electronic states", "method": {"name": "r²SCAN, with Löwdin's projections of the states", "program": "our DFT code", "known_error": "In our tests on 61 crystals, our DFT code and VASP agreed within 0.05 eV on a centre and 1 point on a share nine times in ten, but another choice of orbitals often changes a share by 10 to 60% of itself, and typically moves a centre by 0.1 eV, or by 0.3 for an early metal's d and 0.7 for a metal's p."}, "notes": ["Our DFT code projects the states on free atoms' orbitals, made orthogonal by Löwdin's method, and our own script averages over energy, so counts and shares are approximate.", "A shell's centre is the mean energy of the middle 80% of its filled states, over all its element's atoms, and its marks are the means around their 10% and 90% points. Its count includes its share of the bonds, so a formally empty shell has one too.", "Energies are from the Fermi level, and states are counted down to −12 eV, or −17 for In 5s and In 5p. A shell may have gaps between its marks, so its centre is a mean and needn't be a level. Weight in a distant band can pull a mark far out, and the centre too.", "Densities of states are of both spins, and are converged to about 5%, except beside narrow peaks and in dips. Those at the Fermi level are averaged over about 0.1 eV, so beside a steep edge they take in its tail.", "The rest of the states lies in shells that aren't named, such as most elements' outer s, or in no orbital, as between the atoms. Most metals' empty p shells aren't projected on, so their neighbours' counts and shares take in part of that weight.", "The empty d shell of Ca is projected on for the shares, and not for the counts.", "The d shell of Ca is wide enough to take in part of the neighbours' states, so its weight at the Fermi level can be too high.", "These states are calculated without spin–orbit coupling, which would split In 5p and Ir 5d."], "structure": {"cell": {"a": 6.63, "b": 9.813, "c": 16.39}, "sites": [["Ca", "8i", 0, 0, 0.2042], ["Ca", "16m", 0, 0.198, 0.39], ["Ir", "8f", 0.25, 0.25, 0.25], ["In", "8g", 0.2101, 0, 0]], "relaxed_in": "r²SCAN", "starting_structure": "a calculated one from the Alexandria database"}, "values": {"filled_shells": {"Ir 5d": {"electrons_per_atom": 8.8, "centre_eV": -1.86, "lower_mark_eV": -2.5, "upper_mark_eV": -1.1}, "In 5s": {"electrons_per_atom": 1.5, "centre_eV": -5.38, "lower_mark_eV": -6.9, "upper_mark_eV": -2.5}, "In 5p": {"electrons_per_atom": 3.0, "centre_eV": -1.52, "lower_mark_eV": -4.1, "upper_mark_eV": -0.3}}, "states_at_the_fermi_level_per_eV_per_atom": 0.56, "mean_states_per_eV_per_atom_in_ranges_from_the_fermi_level": {"−1.5 to 0 eV": 0.7, "−0.3 to 0 eV": 0.55, "0 to 0.3 eV": 0.52, "0 to 1.5 eV": 0.54}, "shares_at_the_fermi_level_percent": {"Ca 3d": 37, "In 5p": 32, "Ir 5d": 10, "In 5s": 2, "the rest": 20}, "states_at_the_fermi_level_per_eV_per_atom_of_its_element": {"Ca 3d": 0.35, "Ir 5d": 0.28, "In 5s": 0.052, "In 5p": 0.89}}, "ground_state": {"method": "r²SCAN", "program": "our DFT code", "energy_above_hull_meV_per_atom": 57, "magnetic_order": "none"}, "notes_on_the_results": {"notes": ["Within 1.5 eV of the Fermi level the density of states, per eV and atom and averaged over about 0.1 eV, is highest (1.17) at −1.25 eV. It stays above half of that from −2.88 to −0.88 eV, which reaches beyond those 1.5 eV. Within 1.5 eV of the Fermi level it is lowest (0.35) at +0.70 eV."]}, "run_times": {"this_property": ["Our DFT code, r²SCAN single point with density of states, 2 runs (10 atoms, 7×7×7 k-mesh, 13×13×13 k-mesh for the density of states): 42 to 46 s each on 16 vCPUs (AMD EPYC).", "Of these, the runs added for the analysis of the shells (methods run: r²SCAN) used 12 vCPU-minutes.", "Of these, the runs added for the analysis of the Fermi level (methods run: r²SCAN) used 11 vCPU-minutes.", "A calculation may also rest on runs that weren't added for it."]}}